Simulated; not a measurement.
{"formula": "Cr2CoRh", "space_group": "I4/mmm", "property": "optical response and colour of a metal", "method": {"name": "r²SCAN", "program": "dft", "known_error": "In our tests on 21 metals, its reflectance near 633 nm missed the measured one by 4 percentage points in the median, but by 19 to 28 in copper, TiN and AuAl₂, and in an earlier test by 38 in VN."}, "notes": ["The spectrum is that of independent particles, without local fields or spin–orbit coupling. The free electrons' damping isn't calculated, but taken as 0.1 eV. The transitions between bands are smeared by 0.1 eV, and their lifetimes, which would smooth peaks and dips, are left out.", "A reflectance is a flat surface's at normal incidence, and the colour is that of its mirror reflection in daylight. They and ε are means over polarisations. The film is free-standing and has that mean ε, and the sunlight is AM1.5G. The sphere is far smaller than the wavelength, and a value for a range is a mean over photon energy. The dip is the lowest clear local minimum from 390 to 750 nm, and its place is only rough.", "These are the figures of the magnetic order that is given, and can change much with that order. The plasma energy and colour can be far off if the moments are false. Its magnetic order, with its orbitals, has less symmetry than the structure, and so adds to any difference between polarisations. Domains, or warmth, would average that part out.", "The lowest plasmon is taken as the first energy at which ε₁ rises through zero with an ε₂ under 2, or under 5 if that zero is sharp. The strongest peak of energy loss can lie far higher. Over 8 eV ε₁ often grazes zero, so the plasmon can be many eV wide, and another zero could have counted. Its energy hasn't been tested against measurement.", "The remaining notes are on the crystal's structure and ground state.", "r²SCAN puts the magnetic metals Cr, Fe and Co too low in energy beside many of their compounds, so one that has been made can seem unstable, most of all where that element is among its competing phases.", "r²SCAN can give a metal moments that are too large, or that the real one lacks, and can choose the wrong order.", "r²SCAN's large moments on Cr made several metals' volumes over 5% too large in our tests."], "caution": "The crystal's structure or ground state is in some doubt; see the notes after the results.", "structure": {"cell": {"a": 3.665, "c": 7.692}, "sites": [["Cr", "4d", 0, 0.5, 0.25], ["Co", "2a", 0, 0, 0], ["Rh", "2b", 0, 0, 0.5]], "relaxed_in": "r²SCAN", "starting_structure": "a calculated one from the Alexandria database"}, "values": {"unscreened_plasma_energy_of_free_electrons_eV": 4.22, "polarisation_of_plasmon_and_onset": "across c", "lowest_plasmon_eV": 11.32, "interband_onset_eV": null, "reflectance_percent": {"450 nm": 60, "550 nm": 58, "633 nm": 57, "650 nm": 57}, "permittivity_at_633_nm": {"ε1": 3.6, "ε2": 28}, "dip_in_reflectance": {"wavelength_nm": 490, "reflectance_percent": 57}, "interband_ε2": {"0.5 eV": 64, "0.75 eV": 67, "1 eV": 53, "1.25 eV": 44, "1.5 eV": 30, "2 eV": 28, "3 eV": 26, "5 eV": 7.9}, "colour_CIELAB": {"L*": 81, "a*": 1, "b*": -2, "C*": 2}, "sunlight_absorbed_by_an_opaque_piece_percent": 37, "daylight_through_a_10_nm_film_percent": 15, "width_of_hyperbolic_range_eV": null, "absorption_of_a_small_sphere_in_water_um2_per_um3": {"400 to 700 nm": 9.4, "700 to 1350 nm": 3.9}, "mean_interband_ε2_from_800_to_2500_nm": 51}, "ground_state": {"method": "r²SCAN", "program": "dft", "energy_above_hull_meV_per_atom": 113, "magnetic_order": "antiferromagnetic"}, "notes_on_the_results": {"notes": ["The free electrons' plasma energy is 4.22 eV (4.4 across c and 3.9 along c). The plasmon is given for light polarised across c, where the crystal conducts best. That polarisation's ε₁ first rises through zero at 1.68 eV, but with an ε₂ of 25 that is too damped to count as a plasmon. The lowest zero that is sharp, or has little loss, is the plasmon at 11.32 eV.", "For light polarised across c, the ε₂ of the transitions between bands is already over 1 at 0.3 eV, the lowest energy that is looked at, so no onset is given. A clear window, in which it stays under 1 just above the plasmon, is looked for only where the plasmon lies under 5 eV.", "At 633 nm, by axis, ε is 7.3 + 28i across c and −3.7 + 26i along c. Depending on the polarisation, the reflectance runs from 54 to 60%, a contrast of 7 points by the unrounded values.", "The absorption of a small sphere of it in water has no strong, clear peak between 0.5 and 5 eV, but rises to 65 μm² per μm³ by 5 eV. The sphere's plasmon needs ε₁ near −3.5 and a small ε₂.", "From 1.46 eV to 2.14 eV, ε₁ is negative for one polarisation and positive for another, and that is the widest of several such stretches. But to count as hyperbolic it has to be larger in size than ε₂ in both, and no such range is 0.05 eV wide. Within that stretch it comes nearest at 1.70 eV, where ε is 0.71 + 25i across c and −1.8 + 32i along c.", "The order of its spins splits polarisations that the structure makes alike, so its contrast between polarisations and any hyperbolic range may owe something to that order, and aren't given as values.", "The remaining notes are on the crystal's structure and ground state.", "In its magnetic order, a distortion strains the crystal by up to 0.8%, which is averaged out in the structure that is given."]}, "run_times": {"this_property": ["r²SCAN single point with independent-particle optics (8 atoms, 880 k-points, 440-point k-mesh for the optics, 138 bands, k·p interpolation between the k-points, spin-polarised): 2.5 min on 16 vCPUs (Intel Xeon)."]}}